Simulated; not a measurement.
{"formula": "TbNi2Sb2", "space_group": "P4/nmm", "property": "Mössbauer parameters", "of": {"nucleus": "121Sb"}, "method": {"name": "r²SCAN", "program": "our DFT code", "known_error": "In our tests its isomer shifts missed 16 measured ones by 0.5 mm/s on average, and its quadrupole couplings missed 83 measured ones of various elements, three of them Sb's, by 10% in the median."}, "notes": ["The parameters are for atoms at rest. Velocities are for the γ ray of 37.13 keV. The coupling is eQVzz, for the ground level's tabulated quadrupole moment Q of −543 mb (Stone, IAEA, INDC(NDS)-0833, 2021). A site's number counts its element's sites in the structure's order.", "The isomer shift is against InSb, from the density at the nucleus by a straight line that is fitted to the measured shifts of 16 sites. In our tests that line put InSb itself at +0.47 mm/s, and not at zero. How well it ranks similar crystals hasn't been tested. Any hyperfine field from the 4f moments of Tb is left out.", "Spin–orbit coupling is left out, which can move the gradients at and beside Sb. In our tests it moved some heavy elements' by next to nothing, and Bi's in Bi₂Se₃ by over half.", "The remaining notes are on the crystal's structure and ground state.", "Tb is calculated as trivalent, with its 4f electrons held in the core, so their moment and levels are left out. Its PAW file is pslibrary's, regenerated with an added f projector that was set by agreement with VASP.", "The ground state's values with spin–orbit coupling are our DFT code's without it, plus the changes that VASP finds in r²SCAN, since our DFT code can't add it with our PAW files that hold 4f electrons in the core."], "caution": "The crystal's structure or ground state is in some doubt; see the notes after the results.", "values": {"sites": {"Sb1": {"isomer_shift_mm_per_s": 0.26, "quadrupole_coupling_mm_per_s": 7.43, "Vzz_1e21_V_per_m2": -17.0, "asymmetry": 0, "Vzz_axis": "along c"}, "Sb2": {"isomer_shift_mm_per_s": 2.55, "quadrupole_coupling_mm_per_s": 0.84, "Vzz_1e21_V_per_m2": -1.91, "asymmetry": 0, "Vzz_axis": "along c (towards a neighbouring Ni)"}}, "mean_isomer_shift_mm_per_s": 1.41}, "structure": {"origin_choice": 2, "cell": {"a": 4.4, "c": 9.896}, "sites": [["Tb", "2c", 0.25, 0.25, 0.2348], ["Ni", "2a", 0.75, 0.25, 0], ["Ni", "2c", 0.25, 0.25, 0.6255], ["Sb", "2b", 0.75, 0.25, 0.5], ["Sb", "2c", 0.25, 0.25, 0.8735]], "relaxed_in": "r²SCAN", "starting_structure": "a calculated one from the Materials Project"}, "ground_state": {"method": "r²SCAN", "program": "our DFT code", "energy_above_hull_meV_per_atom": 89, "magnetic_order_without_4f_moments": "none"}, "repeats": [{"of": "a Mössbauer calculation", "report": ["Mössbauer parameters of ¹²¹Sb, by VASP in r²SCAN, for the crystal at rest and without moments. Every atom is held where it was in our DFT code's calculation of the quadrupole splitting.", "Sb1: quadrupole coupling eQVzz +7.11 mm/s, from Vzz = −16.2 along c and η = 0.", "Sb2: quadrupole coupling eQVzz +0.92 mm/s, from Vzz = −2.10 along c (towards a neighbouring Ni) and η = 0.", "Vzz is in 10²¹ V/m², and the coupling is for Q = −543 mb.", "Spin–orbit coupling is left out, which can move the gradients at and beside Sb.", "The isomer shift couldn't be repeated. Our PAW files for ABINIT, which repeats isomer shifts, can't hold the 4f electrons of Tb in the core, where our DFT code has them.", "The f projector that our DFT code uses for Tb was set by agreement with VASP, so the two codes aren't wholly independent here.", "The number of sites follows from the structure, which the repeat holds, so it isn't checked."]}], "notes_on_the_results": {"notes": ["By Löwdin's projections, Sb1's valence shell holds 1.64 s and 3.54 p electrons, of which the p orbital along the axis of Vzz holds 1.33 electrons, and the two across it 1.10 each on average; Sb2's valence shell holds 1.53 s and 3.82 p electrons, of which the p orbital along the axis of Vzz holds 1.27 electrons, and the two across it 1.28 each on average. These counts move charge from anions to cations, so they compare only between sites with like neighbours, and to about 0.03 electron. In our tests such counts followed large changes of a gradient, but not always those of about 10%. In a few test crystals an s electron was worth about −19 mm/s of shift, and a p electron +1.", "The remaining notes are on the crystal's structure and ground state.", "Learned potentials relaxed some other structures of this formula and put them higher, and DFT didn't calculate them, so one may still be lower."]}, "run_times": {"this_property": ["Our DFT code, r²SCAN single point with electric field gradients (10 atoms, 2,028 k-points): 29 s on 16 vCPUs (AMD EPYC).", "Our DFT code, r²SCAN single point with electric field gradients (10 atoms, 968 k-points): 48 s on 4 vCPUs (AMD EPYC).", "Our DFT code, r²SCAN single point (10 atoms, 486 k-points): 37 s on 4 vCPUs (AMD EPYC).", "Together these used 13 vCPU-minutes."]}}